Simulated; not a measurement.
{"formula": "Hf2S", "space_group": "P6_3/mmc", "property": "vacancy", "of": {"defect": "S vacancy", "charge": 0}, "method": {"name": "r²SCAN supercell, relaxed in a fixed cell", "program": "dft", "known_error": "In 25 pure metals the vacancy's energy was 0.3 eV from the measured one on average and up to 1.1 eV off; no alloy or metallic compound was checked, and of magnetic compounds only two oxides, whose O vacancies were 0.3 and 0.9 eV too high."}, "notes": ["It is in a supercell of 54 atoms that repeats every 10.1 Å.", "Its cell was run without spin, so no moment was looked for.", "In the compound the chemical potential of S is at most its element's, and wherever it is lower, the vacancy costs less by as much.", "The values leave out spin–orbit coupling."], "values": {"formation_energy_with_its_atom_put_in_its_element_eV": 4.63, "the_same_with_no_atom_moved_eV": 4.74, "element_as": "orthorhombic S₈ (space group Fddd)", "change_of_net_moment_muB": null}, "structure": {"cell": {"a": 3.381, "c": 11.74}, "sites": [["Hf", "4f", "1/3", "2/3", 0.1005], ["S", "2b", 0, 0, 0.25]], "relaxed_in": "r²SCAN", "starting_structure": "a calculated one from the Materials Project"}, "ground_state": {"method": "r²SCAN", "program": "dft", "energy_above_hull_meV_per_atom": 0, "magnetic_order": "none"}, "notes_on_the_results": {"notes": ["Relaxing moves the nearest atoms: 6 Hf by 0.06 Å inwards on average.", "A learned potential (PET-OMat) gave DFT its first guess, and found no other low minimum by pushing the atoms around this vacancy."]}, "run_times": {"this_property": ["The learned potential PET-OMat, relaxations of a supercell with a vacancy (53 atoms, 1 defect position): 29 s on 16 vCPUs (AMD EPYC).", "r²SCAN relaxation in a fixed cell, 2 runs (3×3×3 k-mesh, 4 steps): 53 s (53 atoms) and 65 s (54 atoms) on 16 vCPUs (AMD EPYC).", "r²SCAN single point, 2 runs (6 atoms): 4 s (243 k-points) and 10 s (1,620 k-points) on 4 vCPUs (AMD EPYC).", "r²SCAN single point, 2 runs (53 atoms): 36 s (3×3×3 k-mesh) and 2.1 min (180 k-points) on 16 vCPUs (AMD EPYC).", "Together these used 84 vCPU-minutes.", "Its runs, timed or not, include those on the perfect crystal, but not any shared ones behind its element's energy."]}}